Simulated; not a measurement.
{"formula": "La3NbO7", "space_group": "Cmcm", "property": "electronic permittivity and Born charges", "method": {"name": "HSE06 perturbation theory, with the ions held, on the structure from r²SCAN", "program": "dft", "known_error": "In our tests of HSE06 on 19 crystals without moments, the electronic permittivity was typically 2% from the measured one, and at worst 35% too low."}, "notes": ["The indices and the reflectance, at normal incidence, hold well below the gap and above the vibrations, and the polarisability is by Clausius and Mossotti's relation. A single permittivity is a mean over directions, and the single index and the reflectance follow from the mean electronic permittivity. The principal indices are listed lowest first, and the birefringence is their spread.", "Tensors have x along a and y in the plane of a and b, and a Born tensor is that of the atom at its site's listed position, with a row for each direction of the field. An element's sites are numbered in the structure's order.", "The remaining notes are on the crystal's structure and ground state.", "A measured crystal that otherwise matches it is reported with a distortion to a lower symmetry, which the calculated one lacks.", "In a wide-gap oxide of Ti, V, Nb, Ta, Mo or W, the gap in r²SCAN is typically 0 to 15% below the measured edge of absorption, by our tests."], "caution": "Some of these results are doubtful; see the notes after them.", "values": {"electronic_permittivity": 4.36, "refractive_index": 2.09, "principal_refractive_indices": [2.077, 2.087, 2.098], "birefringence": 0.021, "reflectance_below_the_gap": 0.124, "electronic_polarisability_Å3_per_formula_unit": 20.8, "electronic_permittivity_tensor": [[4.4, 0, 0], [0, 4.32, 0], [0, 0, 4.35]], "born_charges_e": [{"site": "La1", "mean": 4.13, "tensor": [[3.66, 0, 0], [0, 4.08, 0.09], [0, 0.26, 4.65]]}, {"site": "La2", "mean": 4.25, "tensor": [[4.76, 0.3, 0], [0.09, 4.04, 0], [0, 0, 3.94]]}, {"site": "Nb", "mean": 7.1, "tensor": [[6.7, 0, 0], [0, 7.1, 0.06], [0, -1.0, 7.5]]}, {"site": "O1", "mean": -2.99, "tensor": [[-1.87, 0, 0], [0, -1.51, 0], [0, 0, -5.6]]}, {"site": "O2", "mean": -2.81, "tensor": [[-2.87, -0.01, 0], [0.09, -2.99, 0], [0, 0, -2.55]]}, {"site": "O3", "mean": -2.78, "tensor": [[-3.06, 1.19, -0.21], [1.2, -2.94, 0.16], [-0.31, 0.17, -2.33]]}]}, "structure": {"cell": {"a": 11.194, "b": 7.56, "c": 7.785}, "sites": [["La", "4a", 0, 0, 0], ["La", "8g", 0.2257, 0.3004, 0.25], ["Nb", "4b", 0, 0.5, 0], ["O", "4c", 0, 0.435, 0.25], ["O", "8g", 0.1301, 0.0254, 0.25], ["O", "16h", 0.1244, 0.3149, 0.534]], "relaxed_in": "r²SCAN", "starting_structure": "a calculated one from the Materials Project"}, "ground_state": {"method": "r²SCAN", "program": "dft", "energy_above_hull_meV_per_atom": 0, "magnetic_order": "none"}, "notes_on_the_results": {"notes": ["The field's k-mesh was a little too coarse. So the response is corrected by two thirds of the change that r²SCAN shows from that mesh to a converged one, since HSE06's electronic permittivity changed by about that share in our tests. Uncorrected, its mean is 4.29.", "The structure's stability wasn't tested in HSE06. In r²SCAN a vibration at Γ is imaginary, at 51i cm⁻¹."]}, "run_times": {"this_property": ["HSE06 single point (22 atoms, 8 k-points): 30 s on 16 vCPUs (AMD EPYC).", "HSE06 DFPT permittivity and Born charges with their ground state (22 atoms, 8 k-points): 5.7 min on 16 vCPUs (AMD EPYC).", "r²SCAN DFPT permittivity and Born charges with their ground state (22 atoms, 8 k-points): 1.8 min on 4 vCPUs (AMD EPYC).", "r²SCAN DFPT permittivity and Born charges with their ground state (22 atoms, 36 k-points, 192-point k-mesh for the field's response in a reduced basis): 5.4 min on 16 vCPUs (AMD EPYC).", "Together these used 3.2 vCPU-hours."]}}